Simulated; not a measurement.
{"material": "amorphous Si₂₈Sb₁₄Ge₁₂Se₄₆", "nominal_atomic_percent": {"Ge": 12.0, "Sb": 14.0, "Se": 46.0, "Si": 28.0}, "how_its_cells_were_made": "A learned potential (a NEP) cooled 6 melts of about 100 atoms (starting temperature 1200 K) at 0.7 K/ps, under 0.3 GPa, and another, PET-MAD, annealed them. VASP, in r²SCAN+rVV10 without spin, then relaxed each glass's atoms and volume at 0 K. The melts were cooled under a load, which was chosen to bring six trial glasses near their measured densities. So fast a quench leaves more disorder than a real glass has, and the composition may really crystallise or unmix.", "cells": 6, "density": {"method": "The volume that VASP's r²SCAN+rVV10 gave after the learned potential's quench.", "known_error": "It was about 4% under the measured density in 32 chalcogenide glasses and films.", "g_per_cm3": 4.07}, "thermal_conductivity": {"method": "Calculated by the harmonic theory of Allen and Feldman, in r²SCAN+rVV10 without spin, by our plane-wave PAW DFT code. That relaxed each cell's atoms again at its volume, to 0.003 eV/Å, and found its force constants by perturbation theory, at 300 eV and Γ. They were interpolated to 4×4×4 wavevectors, with the long-ranged forces of the Born charges. Those forces are left out in cells 3 and 5, and the levels there are smeared by 0.05 eV. A mode's diffusivity sums its couplings to the others by the heat flux, and we gave that sum's delta function a Gaussian's standard deviation of 0.48 to 0.5 meV, which is four spacings of the lower half of the modes. The modes have Bose–Einstein statistics, and the structure is frozen at every temperature. Anharmonicity, the long free paths of sound waves, any electrons' heat and a film's interfaces are left out.", "known_error": "It usually reads low, and it failed its check on changes. For about 35 chalcogenide glasses and films at room temperature, it gave a median of about 0.75 of the measured value, and 0.6 to 1.15 for eight in ten. Most bulk selenides read about 0.7, as did Ge₂Sb₂Te₅, the best-measured film, while one laboratory's films and two Te-rich glasses mostly read high. It followed the changes among bulk Ge–Ga–Se glasses, but among like tellurides it did worse than assuming none. Other temperatures are unchecked, and many such glasses soften or crystallise below 600 K.", "numerical_tests": "In tests on about ten chalcogenide cells, another k-point moved the value at 300 K by up to 4%, and the recommended 500 eV by about 1% at most. Leaving out the Born charges' forces lowered it by 2 to 6%. VASP's force constants, with our own sum, gave 7% more in one cell. Twice the atoms moved GeSe₂'s by −1 ± 3%.", "at_300_k_w_per_m_k": 0.159, "its_standard_error_over_the_cells": 0.006, "by_cell_at_300_k_w_per_m_k": {"1": 0.155, "2": 0.164, "3": 0.169, "4": 0.153, "5": 0.177, "6": 0.137}, "thermal_diffusivity_at_300_k_mm2_per_s": 0.121, "by_temperature_w_per_m_k": {"100 K": 0.137, "150 K": 0.148, "200 K": 0.154, "250 K": 0.157, "300 K": 0.159, "400 K": 0.161, "500 K": 0.162, "600 K": 0.163}, "notes_on_the_results": {"cautions": ["Cell 3: Its response to a field was very uneven, or off by over 10% by the program's estimate, so it was run again without the field."]}}, "minimum_thermal_conductivity": {"method": "Cahill and Pohl's formula, for comparison, with the speeds of sound from Voigt's averages of VASP's r²SCAN+rVV10 elastic constants. For those a learned potential proposed how the ions follow a strain.", "known_error": "It reads high. For about 35 chalcogenides, the value at 300 K was a median 1.3 times the measured one, and 1.1 to 2.1 for eight in ten. Such cells' Young's moduli average about 14% under the measured ones, so the speeds are probably a little low.", "longitudinal_and_transverse_speeds_km_per_s": [2.86, 1.64], "at_300_k_w_per_m_k": 0.36, "at_high_temperature_w_per_m_k": 0.37}, "thermodynamics": {"method": "Our harmonic sums over the same r²SCAN+rVV10 modes of our DFT code, at constant volume.", "known_error": "They weren't checked against measurements. They leave out anharmonicity, expansion, the glass transition and the configurational entropy.", "heat_capacity_j_per_g_k": {"100 K": 0.212, "150 K": 0.262, "200 K": 0.292, "250 K": 0.311, "300 K": 0.323, "400 K": 0.336, "500 K": 0.343, "600 K": 0.347}, "vibrational_entropy_at_300_k_j_per_k_and_mole_of_atoms": 35.4, "zero_point_energy_mev_per_atom": 36.1}, "vibrations": {"method": "Our sums over the same harmonic r²SCAN+rVV10 modes and Allen–Feldman diffusivities of our DFT code, with the cells pooled. A participation ratio is 1 where all atoms share a mode's energy equally.", "known_error": "They weren't checked against measurements. In four cells of various glasses, VASP's wavenumbers agreed within about 5 cm⁻¹ (root mean square). So small a cell describes the lowest band poorly, and overstates a localised mode's participation ratio.", "columns": ["per cent of the modes", "their mean diffusivity in mm²/s", "per cent of the conductivity at 300 K", "their mean participation ratio at Γ", "per cent of the infrared intensity at Γ, by the Born charges of cells 1, 2, 4 and 6"], "by_wavenumber_per_cm": {"0 to 50": [11.1, 0.353, 35.5, 0.36, 0.7], "50 to 100": [22.5, 0.182, 37.1, 0.38, 2.8], "100 to 150": [17.0, 0.102, 15.4, 0.33, 3.2], "150 to 200": [11.1, 0.05, 4.8, 0.19, 5.4], "200 to 250": [9.4, 0.019, 1.5, 0.11, 6.5], "250 to 300": [4.3, 0.011, 0.4, 0.08, 6.2], "300 to 350": [3.3, 0.011, 0.3, 0.06, 9.2], "350 to 400": [7.4, 0.045, 2.3, 0.09, 37.0], "400 to 450": [8.3, 0.039, 2.1, 0.09, 18.9], "450 to 500": [4.8, 0.023, 0.7, 0.07, 8.2], "500 to 550": [0.9, 0.003, 0.0, 0.03, 1.8]}}, "dielectric_response": {"method": "Perturbation theory in r²SCAN+rVV10 by our DFT code, on one shifted k-point, with the ions' part from the harmonic modes at Γ. One soft mode can dominate that part in a cell, so these are medians over cells 1, 2, 4 and 6.", "known_error": "These weren't checked against measurements, and defect levels in a quenched cell's gap can inflate them. In 99 chalcogenide cells the electronic constant was a median 6% above that of a method in VASP, and the static one 9%. In cells 1, 2, 4 and 6, the program warned that the k-points may be too few for this response.", "electronic_dielectric_constant": 8.11, "static_dielectric_constant": 10.7, "mean_born_charges_e": {"Ge": 1.06, "Sb": 0.42, "Se": -1.45, "Si": 1.76}}, "run_times": ["r²SCAN+rVV10 relaxation, perturbation theory with a field and Allen–Feldman sums in our DFT code, 5 runs (100 atoms): 826 to 1,066 s each on 16 vCPUs (AMD EPYC).", "r²SCAN+rVV10 relaxation, perturbation theory and Allen–Feldman sums in our DFT code, 2 runs (100 atoms): 645 to 834 s each on 16 vCPUs (AMD EPYC)."]}